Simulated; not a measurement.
{"formula": "Mn4SnTe8", "space_group": "R-3m", "property": "plasma frequency and Fermi velocity", "method": {"name": "r²SCAN+rVV10", "program": "The DFT code and BoltzTraP2 26.3.1", "known_error": "In our tests on 28 metals, its plasma frequencies missed the measured ones by 13% in the median and were mostly too high, most of all in the magnets Fe and FeSn, at 1.7 and 2.6 times the measured."}, "notes": ["BoltzTraP2 interpolated the bands from 1156 irreducible k-points. The sums over the Fermi surface are at 300 K, without spin–orbit coupling. The plasma frequency is Drude's, unscreened. All electrons are taken to have one mean free path λ, which isn't calculated. Correlations that make electrons heavier are left out.", "These are the figures of the magnetic order that is given, and can change much with that order.", "The remaining notes are on the crystal's structure and ground state.", "r²SCAN+rVV10 can give a metal moments that are too large, or that the real one lacks, and can choose the wrong order."], "structure": {"cell": {"a": 7.911, "c": 20.911}, "sites": [["Mn", "3a", 0, 0, 0], ["Mn", "9e", 0.5, 0, 0], ["Sn", "3b", 0, 0, 0.5], ["Te", "6c", 0, 0, 0.26], ["Te", "18h", 0.1652, 0.8348, 0.0743]], "relaxed_in": "r²SCAN+rVV10", "starting_structure": "a calculated one from the Alexandria database"}, "values": {"plasma_frequency_eV": 2.4, "rms_fermi_velocity_1e5_m_per_s": 3.94, "resistivity_times_mean_free_path_1e-16_ohm_m2": 36.6, "lowest_plasma_frequency_eV": 2.09, "highest_plasma_frequency_eV": 2.53, "resistivity_times_mean_free_path_along_best_axis_1e-16_ohm_m2": 32.7, "resistivity_times_mean_free_path_along_worst_axis_1e-16_ohm_m2": 47.9, "spin_polarisation_of_current_percent": 92}, "ground_state": {"method": "r²SCAN+rVV10", "program": "dft", "energy_above_hull_meV_per_atom": 53, "magnetic_order": "ferromagnetic"}, "notes_on_the_results": {"notes": ["The plasma frequency is 2.53 eV in the ab plane and 2.09 along c, with a root mean square of 2.40.", "The resistivity times λ is 32.7 × 10⁻¹⁶ Ω m² in the ab plane and 47.9 along c, with a harmonic mean of 36.6.", "The mean plasma frequency is 2.35 eV for the majority spin and 0.47 eV for the minority spin, which add in squares. In these sums the two spins have 0.39 and 0.03 states per eV and atom, with root-mean-square velocities of 3.99 and 3.04 × 10⁵ m/s. With one relaxation time, the current's spin polarisation is 92%, in favour of the majority spin."]}, "run_times": {"this_property": ["r²SCAN+rVV10 single point with band energies, 12 runs (13 atoms, 320 k-points, spin-polarised): from 40 s (bands at 32 k-points) to 3.4 min (bands at 320 k-points) on 16 vCPUs, summing to 20 min.", "BoltzTraP2, band interpolation and Boltzmann transport, 5 runs (13 atoms, 12 bands): from 3 s (32 irreducible k-points) to 14 s (1,156 irreducible k-points) on 4 vCPUs (AMD EPYC), summing to 33 s.", "Together these used 5.5 vCPU-hours."]}}